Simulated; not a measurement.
{"formula": "Rb7O2BrCl2", "space_group": "Imm2", "property": "refractive index and optical absorption", "method": {"name": "r²SCAN+rVV10 by independent particles, moved to HSE06's gap, without excitons, local fields, phonons or spin–orbit coupling", "program": "dft", "known_error": "In our tests on 54 crystals with direct gaps over 1.2 eV, it missed the refractive index measured below the gap by 3% on average, while Abbe numbers were about a quarter too high, and absorption near the edge was often only half the measured."}, "notes": ["The onsets share the error of HSE06's gap. In our tests on 150 semiconductors to which it gave 1 to 4 eV, HSE06 missed the measured gap by 0.3 eV on average, and was up to about 1 eV too narrow in ionic ones.", "The remaining notes are on the crystal's structure and ground state.", "The gap in r²SCAN+rVV10 is typically 20 to 30% too narrow, by our tests."], "structure": {"cell": {"a": 4.736, "b": 25.782, "c": 6.647}, "sites": [["Rb", "2a", 0, 0, 0], ["Rb", "4d", 0, 0.0896, 0.4619], ["Rb", "4d", 0, 0.2087, 0.1315], ["Rb", "4d", 0, 0.3803, 0.3972], ["O", "4d", 0, 0.1045, 0.0837], ["Br", "2b", 0, 0.5, 0.1073], ["Cl", "4d", 0, 0.2065, 0.632]], "relaxed_in": "r²SCAN+rVV10", "starting_structure": "a calculated one from the Alexandria database"}, "values": {"refractive_index_at_long_wavelengths": 1.63, "electronic_permittivity": 2.64, "refractive_index_at_589_nm": 1.71, "refractive_index_at_589_nm_by_polarisation": {"along a": 1.73, "along b": 1.7, "along c": 1.7}, "birefringence_at_long_wavelengths": 0.019, "birefringence_at_589_nm": 0.035, "abbe_number": null, "onset_of_direct_absorption_at_1_per_μm_eV": 2.3, "onset_above_band_gap_eV": 0.27, "onset_of_direct_absorption_at_10_per_μm_eV": 5.15, "direct_absorption_at_589_nm_per_μm": 0, "efficiency_of_an_ideal_solar_cell_0.5_μm_thick_by_direct_absorption_percent": 14.6}, "ground_state": {"method": "r²SCAN+rVV10", "program": "dft", "energy_above_hull_meV_per_atom": 78, "magnetic_order": "none"}, "notes_on_the_results": {"notes": ["Every transition is moved up by 0.91 eV, which makes the least direct gap 2.15 eV, as in HSE06. The band gap in HSE06 is 2.03 eV, and without phonons nothing is absorbed between the two.", "The transition across r²SCAN+rVV10's least direct gap, at Γ, is weak: its Kane energy 2|p|²/m is 0.12 eV, as a mean over polarisations (0.00 along a, 0.36 along b and 0.00 along c). No transition at that point up to 3.0 eV higher has a mean Kane energy of 1 eV.", "Some polarisation reaches 1 per μm at 2.19 eV, and at 2.40 eV all of them do, a spread of 0.21 eV. By axis, it is first reached at 2.29 eV along a, 2.19 eV along b and 2.40 eV along c.", "Up to 9 eV, the mean ε₂, smoothed by 0.1 eV, has a peak of 2.2 at 8.6 eV.", "The mean index rises by 0.0473 from 656 to 486 nm, for an Abbe number of 15.1, which doesn't count, since the crystal absorbs at or near those wavelengths.", "Sunlight (AM1.5G) offers 14.0 mA/cm² above the band gap of 2.03 eV, of which a film 500 nm thick on a mirror, with no reflection at its front, absorbs 9.2 by direct transitions. With only the radiative loss of a perfect absorber with that gap, a film's efficiency would be 14.6%."]}, "run_times": {"this_property": ["HSE06 single point with band energies (12 atoms, 48 k-points, bands at 3 k-points): 71 s on 16 vCPUs (Intel Xeon).", "r²SCAN+rVV10 single point with independent-particle optics (12 atoms, 48 k-points, 24-point k-mesh for the optics, 118 bands, k·p interpolation between the k-points): 73 s on 4 vCPUs (Intel Xeon).", "r²SCAN+rVV10 single point with independent-particle optics (12 atoms, 48 k-points, 1 k-point for the optics, 21 empty bands): 84 s on 4 vCPUs (Intel Xeon).", "Together these used 29 vCPU-minutes."]}}